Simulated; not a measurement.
{"formula": "CaAu8Al4", "space_group": "I4/mmm", "property": "orbital make-up of the electronic states", "method": {"name": "r²SCAN, with Löwdin's projections of the states", "program": "our DFT code", "known_error": "In our tests on 61 crystals, our DFT code and VASP agreed within 0.05 eV on a centre and 1 point on a share nine times in ten, but another choice of orbitals often changes a share by 10 to 60% of itself, and typically moves a centre by 0.1 eV, or by 0.3 for an early metal's d and 0.7 for a metal's p."}, "notes": ["Our DFT code projects the states on free atoms' orbitals, made orthogonal by Löwdin's method, and our own script averages over energy, so counts and shares are approximate.", "A shell's centre is the mean energy of the middle 80% of its filled states, over all its element's atoms, and its marks are the means around their 10% and 90% points. Its count includes its share of the bonds, so a formally empty shell has one too.", "Energies are from the Fermi level, and states are counted down to −12 eV, or −17 for Al 3p. A shell may have gaps between its marks, so its centre is a mean and needn't be a level. Weight in a distant band can pull a mark far out, and the centre too.", "Densities of states are of both spins, and are converged to about 5%, except beside narrow peaks and in dips. Those at the Fermi level are averaged over about 0.1 eV, so beside a steep edge they take in its tail.", "The empty d shell of Ca is projected on for the shares, and not for the counts.", "The d shell of Ca is wide enough to take in part of the neighbours' states, so its weight at the Fermi level can be too high.", "These states are calculated without spin–orbit coupling, which would split Au 5d."], "caution": "Some of these results are doubtful; see the notes after them.", "structure": {"cell": {"a": 9.081, "c": 5.579}, "sites": [["Ca", "2a", 0, 0, 0], ["Au", "8i", 0.3239, 0, 0], ["Au", "8j", 0.2777, 0.5, 0], ["Al", "8f", 0.25, 0.25, 0.25]], "relaxed_in": "r²SCAN", "starting_structure": "a calculated one from the Open Quantum Materials Database"}, "values": {"filled_shells": {"Au 5d": {"electrons_per_atom": 9.7, "centre_eV": -5.12, "lower_mark_eV": -6.7, "upper_mark_eV": -3.4}, "Al 3p": {"electrons_per_atom": 2.6, "centre_eV": -4.38, "lower_mark_eV": -8.2, "upper_mark_eV": -0.7}}, "states_at_the_fermi_level_per_eV_per_atom": 0.29, "mean_states_per_eV_per_atom_in_ranges_from_the_fermi_level": {"−1.5 to 0 eV": 0.3, "−0.3 to 0 eV": 0.31, "0 to 0.3 eV": 0.3, "0 to 1.5 eV": 0.28}, "shares_at_the_fermi_level_percent": {"Al 3p": 33, "Au 5d": 18, "Ca 3d": 9, "the rest": 41}, "states_at_the_fermi_level_per_eV_per_atom_of_its_element": {"Ca 3d": 0.33, "Au 5d": 0.085, "Al 3p": 0.31}}, "ground_state": {"method": "r²SCAN", "program": "our DFT code", "energy_above_hull_meV_per_atom": 15, "magnetic_order": "none"}, "notes_on_the_results": {"notes": ["Within 1.5 eV of the Fermi level the density of states, per eV and atom and averaged over about 0.1 eV, is highest (0.35) at +1.20 eV. Within 1.5 eV of the Fermi level it is lowest (0.17) at the upper end of that range.", "The rest of the states lies in shells that aren't named, such as most elements' outer s, or in no orbital, as between the atoms. At the Fermi level it is so large that the named shells are a poor description. Most metals' empty p shells aren't projected on, so their neighbours' counts and shares take in part of that weight."]}, "run_times": {"this_property": ["Our DFT code, r²SCAN single point with density of states, 2 runs (13 atoms, 8×8×8 k-mesh, 14×14×14 k-mesh for the density of states): 29 to 32 s each on 16 vCPUs (AMD EPYC).", "Of these, the runs added for the analysis of the shells (methods run: r²SCAN) used 7.7 vCPU-minutes.", "Of these, the runs added for the analysis of the Fermi level (methods run: r²SCAN) used 8.5 vCPU-minutes.", "A calculation may also rest on runs that weren't added for it."]}}